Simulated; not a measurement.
{"formula": "Y2AmF8", "space_group": "C2/m", "property": "magnetic ground state among collinear orders", "method": {"name": "r²SCAN", "program": "dft", "known_error": "On compounds of Ce, Yb and the actinides in our tests, it told rightly whether a magnet has a net moment or is an antiferromagnet in 29 of 41, and gave moments to 30 of 43 that have no magnetic order."}, "notes": ["The moments are spins alone, and a site's is that within a sphere whose radius is about 0.4 of its atom's shortest bond.", "The values with spin–orbit coupling rest on a further run, with no atom moved and the spins started along c. All the others leave it out.", "Nearly all the compounds of Am from which the hull is built are copies of like elements' compounds, so a missing competing phase is likelier than usual.", "In our tests against measurement, r²SCAN bound trivalent americium too weakly, by about 0.8 eV for each Am atom, and tetravalent by 0.4. So it can make americium divalent where it really isn't.", "r²SCAN puts the filled 5f levels of americium too high and the empty ones too low, so the real gap may be much wider than r²SCAN's, as it was by 1.5 to 2 eV in our tests of three dioxides.", "With spin–orbit coupling a gap in r²SCAN is usually too narrow, so it needn't be nearer the real one than the gap without."], "caution": "Some of these results are doubtful; see the notes after them.", "structure": {"cell": {"a": 6.919, "b": 10.32, "c": 4.217, "beta": 101.33}, "sites": [["Y", "4g", 0, 0.3225, 0], ["Am", "2c", 0, 0, 0.5], ["F", "4h", 0, 0.2512, 0.5], ["F", "4i", 0.3831, 0, 0.7108], ["F", "8j", 0.1884, 0.1366, 0.0707]], "relaxed_in": "r²SCAN", "starting_structure": "a guess, made by putting other elements into another crystal's structure, with its cell estimated from like compounds, by learned potentials and a fit to DFT's volumes"}, "values": {"magnetic_order": "ferromagnetic", "kind_of_order_is_decided_in_this_method": false, "net_moment_μB_per_formula_unit": 7.0, "magnetisation_T": 0.55, "site_moments_μB": {"Am": 6.45}, "with_spin_orbit": {"sizes_of_spin_moments_μB": {"Am": 6.29}, "net_spin_moment_μB_per_formula_unit": 6.87}, "without_it_on_the_same_k_points": {"sizes_of_spin_moments_μB": {"Am": 6.45}, "net_spin_moment_μB_per_formula_unit": 7.0}, "list_of_orders": [{"order": "parallel spins", "energy_meV_per_magnetic_atom": 0}, {"order": "spins opposed in none of the Am–Am pairs at 4.22 Å and half at 6.21 Å", "energy_meV_per_magnetic_atom": 0.0}, {"order": "spins opposed in none of the Am–Am pairs at 4.22 Å and all at 6.21 Å", "energy_meV_per_magnetic_atom": 0.1}, {"order": "spins opposed in all of the Am–Am pairs at 4.22 Å and all at 6.21 Å", "energy_meV_per_magnetic_atom": 1.1}]}, "ground_state": {"method": "r²SCAN", "program": "dft", "energy_above_hull_meV_per_atom": 13}, "notes_on_the_results": {"notes": ["By their coarse meshes of k-points, the list's energies can be several meV off.", "The magnetic order is undecided, since the lowest states are too close to rank with confidence. One of them has opposed spins and no net moment, and the values are for another.", "This is the lowest state found from seven collinear starts. The list's distances and energies, per Am, are from rougher runs with fewer k-points, on the structure relaxed from parallel spins. With the full k-points, and relaxed only where that promised a gain, the best other state lies 0.1 meV per Am higher. The gap depends on the order: in r²SCAN and on the same k-points, another state, with opposed spins and no net moment, has a gap that is 0.12 eV wider. The list leaves out further states, from +1.2 up."]}}